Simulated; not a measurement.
{"property": "adsorption energy", "adsorbate": "IMe", "adsorbate_name": "1,3-dimethylimidazol-2-ylidene", "adsorbate_formula": "C5H8N2", "surface": "bare θ-TaN(0001), ending in Ta", "definition": "The energy of the slab with one adsorbate, less those of the relaxed clean slab and the free adsorbate, so that a negative one means binding. It has no zero-point, thermal or spin–orbit term.", "method": "Plane-wave PAW DFT, with a dipole correction and Gaussian smearing of 0.2 eV, extrapolated to none. r²SCAN+rVV10 relaxed the slabs at a cutoff of 570 eV with a shifted 2×2 mesh, and their energies are single points with a shifted 3×3 mesh. rev-vdW-DF2 and vdW-DF2 each relaxed the lowest structure and its references again, with no search of its own (so a looser form may be lower in it) and with the slab scaled to its own lattice, at 510 eV (570 for vdW-DF2). The free adsorbate is in a box, at Γ with 0.01 eV of smearing, relaxed from a conformer that the learned potential OrbMol chose. The DFT code's cutoffs are the middle of a smooth edge, and its single points have its search for lower electronic states. The slab's runs have no spin.", "slab": "The slab was cut from the bulk crystal, with 7 atomic layers, and Ta outermost on both sides. The lowest 3 are held at the bulk's places. Its cell has 48 Ta and 36 N, and one adsorbate on one side, which is 1.12 per nm².", "search": "The learned potential PET-MAD with D3 and another learned potential proposed poses from 240 starts and 48 further moves. DFT took a few steps in 8 trials, and went on to relax 3. The search was for the whole molecule, and didn't look for its reactions, whose products may lie much lower. Starts were put in contact, so a barrier may lie between the gas and a structure here.", "known_errors": "Against 5 measured energies of small molecules on RuO₂, IrO₂ and TiN, r²SCAN+rVV10 failed our check. It missed them by 0.47 eV on average (41% of their mean), mostly binding too strongly. The other methods' errors in the energies were 31% in rev-vdW-DF2, 17% in vdW-DF2 and 36% in RPBE. Against the RPA on its own structures, on Cu, Ru, Mo and TiN, r²SCAN+rVV10 bound molecules more strongly by 0.42 eV on average (44%, in 38 cases), and atoms and radicals by 0.45 eV (12%, in 17). rev-vdW-DF2 did so by 21% and 13%. In 70 random cases, two searches that were at least as thorough as this one differed by over 0.05 eV in five (by up to 1.2 eV, or about 50%), and in a sixth only one of them found a minimum with the molecule whole. So a lower structure is missed in a few per cent or more. In 25 cases, 1.3 to 2 times the area moved the energy by 0.02 eV on average (1%), and 0.19 at most. On ten metallic faces two more held layers moved CO's and O's energies by 0.06 eV on average (2%), and by 0.13 at most.", "notes": ["θ-TaN has the structure of WC, and isn't the usual hexagonal phase, ε. Barrier films are mostly cubic or amorphous.", "The energies here count from a higher, metastable form."], "adsorption_energy_eV": {"r²SCAN+rVV10": -5.22, "rev-vdW-DF2": -4.6, "vdW-DF2": -3.08}, "agreement": "The 3 functionals agree on the sign. They span 2.14 eV, or 41% of r²SCAN+rVV10's value.", "log10_of_the_desorption_rate_per_s": {"about": "Only an estimate, which takes the binding energy for the barrier. Its prefactor of 1e16 per second is assumed, and could be off by two or three powers of ten. Each 0.1 eV of error in the energy is about another, and r²SCAN+rVV10 mostly binds too strongly, so the true rate is probably higher, and may lie outside the range. A reaction may come first.", "150 °C": {"r²SCAN+rVV10": -46, "range_over_the_functionals": [-46, -21]}, "300 °C": {"r²SCAN+rVV10": -30, "range_over_the_functionals": [-30, -11]}}, "in_r²SCAN+rVV10": {"geometry": {"about": "A bond here is a distance within 0.4 Å of the sum of two covalent radii, or 0.3 Å with H.", "binding": "2 of its N are each bonded to 1 Ta of the surface; 1 of its C is bonded to 3 Ta of the surface; 2 of its C are each bonded to 1 Ta of the surface.", "bonds_to_the_surface": {"adsorbate N (which had bonds to 3 C) to surface Ta (which had 3 N among its neighbours)": {"ang": [2.08, 2.08], "bond_index_ICOBI": [0.48, 0.48]}, "adsorbate C (which had bonds to 2 N) to surface Ta (which had 3 N among its neighbours)": {"ang": [2.24, 2.35, 2.35], "bond_index_ICOBI": [0.68, 0.35, 0.35]}, "adsorbate C (which had bonds to 1 C, 1 H and 1 N) to surface Ta (which had 3 N among its neighbours)": {"ang": [2.4, 2.4], "bond_index_ICOBI": [0.38, 0.38]}}, "height_of_its_lowest_C_over_the_outermost_Ta_ang": 1.58, "its_most_changed_bonds_free_and_adsorbed_ang": {"C–C": [[1.354, 1.524]], "C–N": [[1.364, 1.487], [1.364, 1.487], [1.383, 1.473], [1.383, 1.473]], "C–H": [[1.077, 1.088], [1.077, 1.088], [1.086, 1.095], [1.086, 1.09]]}, "largest_move_in_the_slab_but_for_H_ang": {"Ta": 0.07}, "shortest_distance_to_its_periodic_images_ang": 5.16}, "parts_of_the_energy_eV": {"straining_the_slab": 0.17, "straining_the_adsorbate": 4.73, "between_its_periodic_images_without_the_slab": 0.04, "joining_the_two_in_those_shapes": -10.16}, "rVV10's_term_within_the_whole_eV": -0.76, "bader_charges_e": {"net_on_the_adsorbate's_atoms": -1.71, "at_its_closest_bonds_before_and_after": {"adsorbate N (which had bonds to 3 C)": [-1.31, -1.14], "adsorbate C (which had bonds to 2 N)": [0.79, -0.18], "adsorbate C (which had bonds to 1 C, 1 H and 1 N)": [0.38, -0.12], "surface Ta (which had 3 N among its neighbours)": [0.79, 1.28]}}, "dipole_of_the_free_adsorbate_debye": 2.51, "work_function_clean_and_covered_eV": [5.23, 3.55], "d_band_centre_of_the_clean_site_from_the_fermi_level_eV": {"Ta": 1.42}, "other_relaxed_structures": [{"binding": "2 of its N are each bonded to 1 Ta of the surface; 1 of its C is bonded to 3 Ta of the surface; 2 of its C are each bonded to 1 Ta of the surface.", "closest_bonds": ["adsorbate N (which had bonds to 3 C) to surface Ta (which had 3 N among its neighbours), 2.09 Å", "adsorbate N (which had bonds to 3 C) to surface Ta (which had 3 N among its neighbours), 2.09 Å"], "energy_from_the_same_zero_eV": -5.11}], "structure": {"about": "In Å, from the slab's nearest atom, with z along the outward normal.", "cell_ang": [[10.15, 0.0, 0.0], [-5.075, 8.79, 0.0], [0.0, 0.0, 30.0]], "adsorbate": ["C 2.71 -2.14 3.23", "N 2.27 -1.40 2.05", "C 2.64 0.02 1.94", "C 1.32 0.79 1.94", "N 0.27 -0.24 2.05", "C -0.60 -0.23 3.23", "C 0.87 -1.51 1.58", "H 3.80 -2.15 3.26", "H 2.30 -1.69 4.14", "H 2.35 -3.16 3.12", "H 3.42 0.30 2.65", "H 1.16 1.60 2.65", "H -1.14 0.71 3.26", "H -1.31 -1.05 3.12", "H 0.00 -0.37 4.14"], "nearest_atoms_of_the_slab": ["Ta 0.00 0.00 0.00", "Ta 2.61 -1.51 0.00", "Ta 0.05 -2.94 0.05", "Ta 2.57 1.44 0.01", "N 0.89 -1.48 -1.47", "Ta 5.17 0.00 -0.01", "Ta 0.03 2.97 -0.01", "Ta -2.52 -1.47 -0.03", "Ta 2.60 -4.43 -0.03", "N 0.88 1.45 -1.47", "N 3.43 -0.02 -1.47", "Ta 5.16 -2.97 -0.02", "Ta -2.54 1.47 -0.02"]}}, "as_the_other_functionals_relaxed_it": {"rev-vdW-DF2": {"lattice_longer_by_percent": 0.3, "bond_from_its_N_to_Ta_ang": 2.1}, "vdW-DF2": {"lattice_longer_by_percent": 2.7, "bond_from_its_N_to_Ta_ang": 2.14}}, "orbital_levels_from_the_vacuum_eV": {"about": "An empty level within 1.2 eV of the vacuum is left out.", "r²SCAN+rVV10": {"free_adsorbate": {"highest_filled": -5.04}}}, "runs_below": "They are those on the slab with its adsorbate, and any that ran out of memory. The references' had like inputs, and are left out with their warnings. The first steps were stopped after six on purpose, which the DFT code can call a failure.", "run_times": ["relaxations with a learned potential, and not DFT (99 atoms): 46 s on one shared H100.", "search for poses with the learned potential PET-MAD-S 1.6.0 and D3 (99 atoms): 875 s on 16 vCPUs (AMD EPYC).", "r²SCAN+rVV10 first steps from several poses in the DFT code, 2 runs (99 atoms): 2,046 to 2,317 s each on 8 vCPUs (Intel Xeon).", "r²SCAN+rVV10 relaxation, 2 runs (99 atoms): 260 to 271 s each on 8 vCPUs (AMD EPYC).", "run in the DFT code that needed more memory, 2 runs: 762 to 1,629 s each on 8 vCPUs (AMD EPYC).", "r²SCAN+rVV10 single point (99 atoms): 1,571 s on 16 vCPUs (Intel Xeon).", "r²SCAN+rVV10 single point (99 atoms): 1,069 s on 8 vCPUs (Intel Xeon).", "rev-vdW-DF2 relaxation (99 atoms): 248 s on 8 vCPUs (Intel Xeon).", "rev-vdW-DF2 single point (99 atoms): 280 s on 8 vCPUs (Intel Xeon).", "vdW-DF2 relaxation (99 atoms): 323 s on 8 vCPUs (AMD EPYC).", "vdW-DF2 single point (99 atoms): 240 s on 8 vCPUs (AMD EPYC)."]}